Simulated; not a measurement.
{"formula": "LaTaO4", "space_group": "Cmc2_1", "property": "Seebeck coefficient against doping and temperature", "of": {"carriers": "electrons"}, "method": {"name": "Boltzmann equation at a constant relaxation time, on HSE06's bands with spin–orbit coupling, as our own script fitted them to its levels and r²SCAN's", "program": "The DFT code and BoltzTraP2 26.3.1", "known_error": "In our only tests with gaps over 1 eV in r²SCAN, on three oxides and TiCoSb, whose gaps reach 2.2 eV, it fell short of all 14 measured coefficients, typically by a third."}, "notes": ["BoltzTraP2 interpolated the bands from 303 k-points that symmetry leaves distinct, and misses further points near the edges by about 1 meV.", "Each mass is that of one parabolic band with as many electrons and the same conductivity or Seebeck coefficient.", "The values without an axis are for grains of all orientations side by side.", "While one sign of carrier conducts, the coefficient depends on how the relaxation time changes with energy, and not on its length. The second set of values has scattering in proportion to the density of states, which in doped crystals missed measurements by more, nearly always falling short, and sometimes had the wrong sign.", "Doping only moves the Fermi level in the static crystal's bands, which is crude at 10²¹ per cm³. Phonon drag and polarons are left out, and whether the crystal can be so doped or so heated isn't calculated.", "The remaining notes are on the crystal's structure and ground state.", "In a wide-gap oxide of Ti, V, Nb, Ta, Mo or W, the gap in r²SCAN is typically 0 to 15% below the measured edge of absorption, by our tests."], "caution": "Some of these results are doubtful; see the notes after them.", "values": {"net_doping_per_cm3": [1e+18, 1e+19, 1e+20, 1e+21], "seebeck_coefficient_microvolt_per_K": {"300 K": [-582, -386, -210, -91], "600 K": [-710, -512, -318, -144], "900 K": [-763, -565, -368, -178]}, "seebeck_coefficient_with_scattering_by_density_of_states_microvolt_per_K": {"300 K": [-498, -301, -120, -68], "600 K": [-620, -422, -235, -114], "900 K": [-702, -505, -312, -156]}, "seebeck_coefficient_by_axis_microvolt_per_K": {"a": {"300 K": [-604, -408, -231, -103], "600 K": [-732, -535, -340, -157], "900 K": [-781, -582, -385, -191]}, "b": {"300 K": [-564, -367, -185, -43], "600 K": [-654, -456, -261, -75], "900 K": [-691, -493, -295, -99]}, "c": {"300 K": [-538, -342, -163, -59], "600 K": [-650, -453, -261, -100], "900 K": [-704, -506, -310, -126]}}, "conductivity_over_relaxation_time_1e18_per_ohm_m_s": {"300 K": [0.017, 0.17, 1.7, 16], "600 K": [0.016, 0.16, 1.6, 16], "900 K": [0.016, 0.16, 1.6, 16]}, "conductivity_over_relaxation_time_by_axis_1e18_per_ohm_m_s": {"a": {"300 K": [0.03, 0.31, 3.2, 37], "600 K": [0.035, 0.35, 3.6, 39], "900 K": [0.038, 0.38, 3.8, 40]}, "b": {"300 K": [0.01, 0.1, 0.98, 6.1], "600 K": [0.0073, 0.073, 0.69, 4.6], "900 K": [0.0052, 0.052, 0.51, 3.6]}, "c": {"300 K": [0.011, 0.11, 0.94, 4.9], "600 K": [0.0068, 0.068, 0.63, 4.3], "900 K": [0.005, 0.05, 0.48, 3.7]}}, "fermi_level_above_the_conduction_band_bottom_eV": {"300 K": [-0.1, -0.04, 0.03, 0.15], "600 K": [-0.28, -0.16, -0.03, 0.13], "900 K": [-0.48, -0.3, -0.11, 0.1]}, "conductivity_mass_in_electron_masses": {"300 K": [1.6, 1.6, 1.6, 1.7], "600 K": [1.7, 1.7, 1.7, 1.8], "900 K": [1.8, 1.8, 1.8, 1.8]}, "seebeck_mass_in_electron_masses": {"300 K": [2.0, 2.0, 2.3, 3.2], "600 K": [2.7, 2.7, 2.7, 2.9], "900 K": [2.7, 2.7, 2.7, 2.6]}, "highest_power_factor_over_relaxation_time_1e10_W_per_m_K2_s": {"300 K": 14, "600 K": 33, "900 K": 50}, "doping_at_that_power_factor_per_cm3": {"300 K": 7e+20, "600 K": 9e+20, "900 K": 1e+21}, "seebeck_coefficient_at_that_power_factor_microvolt_per_K": {"300 K": -110, "600 K": -149, "900 K": -178}, "gap_of_these_bands_eV": 4.88}, "structure": {"cell": {"a": 3.952, "b": 14.714, "c": 5.648}, "sites": [["La", "4a", 0, 0.1712, 0], ["Ta", "4a", 0, 0.4149, 0.047], ["O", "4a", 0, 0.0865, 0.5798], ["O", "4a", 0, 0.301, 0.2534], ["O", "4a", 0, 0.3368, 0.78], ["O", "4a", 0, 0.4693, 0.3898]], "relaxed_in": "r²SCAN", "starting_structure": "a measured one from the Crystallography Open Database"}, "ground_state": {"method": "r²SCAN", "program": "dft", "energy_above_hull_meV_per_atom": 0, "magnetic_order": "none"}, "notes_on_the_results": {"notes": ["The bands are r²SCAN's, corrected by a fit to HSE06's own levels at 42 k-points. Near the edges the fit misses a point that is left out of it by about 3 meV, on average.", "The bands have a gap of 4.88 eV, against a gap of 3.81 eV in r²SCAN with spin–orbit coupling. HSE06 places f bands only roughly, so these results would be unreliable if the narrow f bands of La lay near a band edge, which this calculation doesn't tell.", "Within 0.3 eV of their bottom, the conduction bands have minima at Γ (one valley) and at the zone-boundary point k = (0, 1, 0.5) (one valley, 0.12 eV higher). Here k is in the reciprocal axes of the conventional cell. Valleys with a barrier of under 15 meV between them count as one.", "The highest power factor is sought among the dopings of 10¹⁷ to 10²¹ per cm³ that give the coefficient the carriers' own sign, and leave the Fermi level within 0.5 eV of the gap. At 900 K it is still rising at one of those limits."]}, "run_times": {"this_property": ["r²SCAN+SOC single point with band energies, 6 runs (12 atoms, 48 k-points): from 16 s (bands at 12 k-points) to 1.9 min (bands at 109 k-points) on 16 vCPUs, summing to 4.6 min.", "Gaussian-process model of a hybrid's correction to the bands, 3 runs: 2 to 3 s each on 4 vCPUs (Intel Xeon), summing to 7 s.", "HSE06+SOC single point with band energies, 2 runs (12 atoms, 36 k-points, light settings): 9.3 min (bands at 12 k-points) and 9.7 min (bands at 18 k-points) on 16 vCPUs (AMD EPYC).", "BoltzTraP2, band interpolation and Boltzmann transport (12 atoms, 26 bands, 303 irreducible k-points): 11 s on 4 vCPUs (Intel Xeon).", "BoltzTraP2, band interpolation and search for valleys (12 atoms, 26 bands, 303 irreducible k-points): 4 s on 4 vCPUs (Intel Xeon).", "Together these used 6.3 vCPU-hours."]}}